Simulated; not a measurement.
{"formula": "NaMnSb", "space_group": "P4/nmm", "property": "lattice thermal conductivity", "of": {"temperature_K": 600}, "method": {"name": "the phonons' Boltzmann equation with three-phonon, four-phonon and isotope scattering but none by spins, and wave-like tunnelling between branches, on forces from r²SCAN", "program": "The DFT code, phono3py 4.13 and FourPhonon 1.3, with our own scripts for the force constants", "known_error": "In our tests near 300 K, some in PBEsol, crystals that were too anharmonic for this method or had imaginary modes came out at 0.3 to 4 times the measured value."}, "notes": ["The crystal is taken as perfectly ordered, and any mixing of its elements on one kind of site, as in a solid solution, would usually lower the conductivity, and greatly if their masses differ widely.", "The forces are those of the antiferromagnetic state that was calculated, at 0 K. Heat that the spins carry is left out, and so is their scattering of phonons. That scattering would lower the lattice's part, above all where the spins are disordered. In our test at 300 K, MnF₂, MnO and MnTe, and NiO and Fe₂O₃ with a U, came out at 0.7 to 1.4 times their measured conductivities, but Cr₂O₃ at 3.4 times.", "Wavevectors q are in the reciprocal axes of the conventional cell.", "The values leave out spin–orbit coupling.", "The remaining notes are on the crystal's structure and ground state.", "r²SCAN can choose the wrong magnetic order, or give one to a crystal that really has none."], "caution": "Some of these results are doubtful; see the notes after them.", "structure": {"origin_choice": 2, "cell": {"a": 4.45, "c": 7.487}, "sites": [["Na", "2c", 0.25, 0.25, 0.348], ["Mn", "2a", 0.75, 0.25, 0], ["Sb", "2c", 0.25, 0.25, 0.7798]], "relaxed_in": "r²SCAN", "starting_structure": "a calculated one from the Materials Project"}, "values": {"conductivity_W_per_m_K": null}, "ground_state": {"method": "r²SCAN", "program": "dft", "energy_above_hull_meV_per_atom": 0, "magnetic_order": "antiferromagnetic"}, "notes_on_the_results": {"notes": ["The conductivity isn't settled, since in displacements as large as thermal motion's at 600 K the cubic forces are 31.7% of the harmonic ones, and we trust force constants of the lattice at rest only up to 30%. Its phonons' widths are on average 4.4% of their frequencies. The fitted force constants give no imaginary phonon.", "The solution itself came to 1.56 W/(m K), as a mean over directions. That and the figures below may be far off, and count as no values. In our tests, crystals that were too anharmonic mostly came out at 0.4 to 0.9 times their measured conductivities, but CuI at 4 times. The force constants were fitted to the forces in 108 randomly displaced supercells, with Born charges found by perturbation theory with PBEsol+U, on the crystal as relaxed in that, with a U of 3.9 eV on Mn.", "By direction, the solution came to 1.90 W/(m K) in the plane of a and b, and 0.88 along c.", "The heat capacity is 1.66 MJ/(m³ K). In displacements as large as classical thermal motion's, the cubic forces are 32% of the harmonic ones. The strongest bonds set that figure, which says little of a loosely held atom. Over all the modes, most of which carry little heat, the phonons' widths are on average 4.4% of their frequencies, and would be 2.0% without four-phonon scattering. Four-phonon collisions make 16% of the scattering of those that carry the heat.", "Half of the heat is carried by phonons below 42 cm⁻¹, and nine tenths below 96, in a spectrum that reaches 217. Half is carried by free paths of over 13 nm, in modes that hold 1.5% of the heat capacity. Half is carried by phonons that are faster than 1.9 km/s, and half by those that live longer than 6.4 ps. These medians follow whichever modes still carry the heat, so more scattering can raise them. Those figures are of the mean over directions. In the worst one, half of the heat is carried by modes that hold 0.29% of the heat capacity, and the carriers' velocities have a median component that way of 1.3 km/s, and their lifetimes a median of 8.4 ps. In the best, those are 1.1%, 1.5 km/s and 6.0 ps.", "By frequency, in steps of 20 cm⁻¹ from zero, the shares of the heat are 20, 26, 26, 14, 6, 3 and 1%, with 5% above 140. By branch, counted from the lowest at each wavevector, the first 6 carry 22, 32, 29, 3, 6 and 1%, and the other 12 together 6%.", "These are the 8 modes with the largest shares of the heat on this mesh of 2,025 wavevectors, each with its number of equivalent wavevectors, its frequency, speed and lifetime, and their joint share: branch 3 at q = (1/15, 0, 0), ×4, 20 cm⁻¹, 3.9 km/s, 54 ps, 5.7%; branch 3 at q = (1/15, 0, 1/9), ×8, 25 cm⁻¹, 3.5 km/s, 20 ps, 3.0%; branch 2 at q = (1/15, 1/15, 1/9), ×8, 21 cm⁻¹, 2.5 km/s, 44 ps, 2.8%; branch 2 at q = (1/15, 1/15, 0), ×4, 19 cm⁻¹, 2.6 km/s, 67 ps, 2.6%; branch 1 at q = (1/15, 0, 0), ×4, 10 cm⁻¹, 2.0 km/s, 82 ps, 2.3%; branch 2 at q = (1/15, 0, 1/9), ×8, 16 cm⁻¹, 2.2 km/s, 40 ps, 2.2%; branch 3 at q = (2/15, 1/15, 1/9), ×16, 43 cm⁻¹, 3.2 km/s, 7.9 ps, 1.5%; branch 3 at q = (0, 0, 1/9), ×2, 17 cm⁻¹, 3.4 km/s, 35 ps, 1.4%. The modes nearest Γ also stand for the longer waves that the mesh misses, so their shares, and those of the lowest frequencies, depend on the mesh. The four-phonon rates are sampled at random, so the lifetime and share of a mode that is scattered mostly that way can be far off.", "It would be 23% higher without four-phonon scattering, the same with one isotope of each element, and 1% lower by relaxation times, which treat every collision as resisting the flow. Tunnelling between modes gives 6% of it, or 0.09 W/(m K), which is left out of the shares of the heat above. Our own correction for the longest sound waves, which phono3py's mesh samples poorly, gives 10% of the conductivity. In grains of 100 nm, whose walls scatter every phonon, it is 1.22 W/(m K), or 78% as much. That includes 0.09 W/(m K) of tunnelling, which was calculated again with the walls' scattering added to the modes' widths. Of the heat in those grains, tunnelling aside, half is carried below 49 cm⁻¹ and nine tenths below 106, and the lowest three branches carry 79%. With tunnelling, the conductivity within such a grain is 1.50 W/(m K) along a, 1.50 along b and 0.65 along c. Tunnelling isn't calculated again for the mean values without four-phonon scattering and with one isotope of each element, but is held at 0.09 W/(m K).", "By the fitted force constants, the lowest optical mode at Γ is 74 cm⁻¹, moving the atoms mostly perpendicular to c, with 74% of its kinetic energy on Sb and 18% on Mn; and the lowest mode of the waves that double the cell, at Z, is 29 cm⁻¹, moving the atoms mostly perpendicular to c, with 64% of its kinetic energy on Sb and 30% on Mn. Under 40 cm⁻¹ the fit can be off by tens of cm⁻¹, and can hide a weak instability. A mode can be low because its atoms are heavy, so these shares needn't show which atom is held most loosely.", "At 600 K its phonons are strongly damped. Heat then also shifts their frequencies, which is left out, and can change the value by a third or more.", "A separate calculation of its harmonic spectrum, by frozen waves, found no imaginary mode at its own wavevectors.", "The remaining notes are on the crystal's structure and ground state.", "Without a U, the gap in r²SCAN of a compound with moments on an open d shell can be several times too narrow."]}, "run_times": {"this_property": ["Drawing of randomly displaced supercells: 1 s on 4 vCPUs (AMD EPYC).", "r²SCAN single point, 76 runs (spin-polarised): from 10 s (24 atoms, 12 k-points) to 39 s (30 atoms, 3×3×3 k-mesh) on 16 vCPUs, summing to 20 min.", "r²SCAN single point, 36 runs (spin-polarised): from 17 s (18 atoms, 12 k-points) to 29 s (24 atoms, 2×2×2 k-mesh) on 4 vCPUs (AMD EPYC), summing to 14 min.", "PBEsol+U single point, 3 runs (6 atoms, spin-polarised): from 5 s (75 k-points) to 13 s (288 k-points) on 4 vCPUs (AMD EPYC), summing to 30 s.", "PBEsol+U relaxation (6 atoms, 128 k-points, spin-polarised, 5 steps): 14 s on 4 vCPUs (AMD EPYC).", "PBEsol+U single point with band energies, 6 runs (6 atoms, 294 k-points, spin-polarised): from 10 s (bands at 6 k-points) to 24 s (bands at 98 k-points) on 4 vCPUs (AMD EPYC), summing to 82 s.", "PBEsol+U DFPT permittivity and Born charges with their ground state (6 atoms, 150 k-points, 600-point k-mesh for the density and further k-points of its own for the field's response, spin-polarised): 62 s on 16 vCPUs (AMD EPYC).", "phono3py and FourPhonon, phonon Boltzmann transport with three-phonon scattering and randomly sampled four-phonon processes, after a fit of force constants to given forces (6 atoms, 2,025 three-phonon q-points): 3.5 min on 16 vCPUs (AMD EPYC).", "Together these used 7.6 vCPU-hours."]}}